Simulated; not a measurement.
{"formula": "Nb4Fe5Zn", "space_group": "P4/mmm", "property": "Bader charges", "method": {"name": "r²SCAN, with Bader's analysis of the density", "program": "our DFT code", "known_error": "In our tests on over 100 crystals, our DFT code's and VASP's mean charges of an element differed by 0.01 e in the median, and by about 0.3 e at most, in perchlorates, where our DFT code's match a calculation with all the electrons."}, "notes": ["Sites are numbered by element in the order of the structure's list, and are given only where an element's atoms differ by 0.05 e or more.", "A Bader charge is not an oxidation state: in a salt it's usually smaller, and in an alloy it also counts how the atoms share the space.", "Our own script averages the atoms' charges, and gives any maximum of the density on a bond between two like atoms of a non-metal or metalloid to those atoms.", "Electrons between the atoms, as in an electride, count as an atom's unless the density has a maximum there.", "The remaining notes are on the crystal's structure and ground state.", "r²SCAN puts the magnetic metals Cr, Fe and Co too low in energy beside many of their compounds, so one that has been made can seem unstable, most of all where that element is among its competing phases.", "r²SCAN can give a metal moments that are too large, or that the real one lacks, and can choose the wrong order."], "caution": "The crystal's structure or ground state is in some doubt; see the notes after the results.", "values": {"mean_charges_e": {"Nb": 0.79, "Fe": -0.61, "Zn": -0.15}, "charges_of_unlike_sites_e": {"Fe1": -0.77, "Fe2": -0.75, "Fe3": -0.38}, "mean_basin_volumes_Å3": {"Nb": 14.5, "Fe": 14.1, "Zn": 13.1}}, "structure": {"cell": {"a": 3.084, "c": 14.878}, "sites": [["Nb", "2g", 0, 0, 0.1036], ["Nb", "2g", 0, 0, 0.3119], ["Fe", "1c", 0.5, 0.5, 0], ["Fe", "2h", 0.5, 0.5, 0.2072], ["Fe", "2h", 0.5, 0.5, 0.4072], ["Zn", "1b", 0, 0, 0.5]], "relaxed_in": "r²SCAN", "starting_structure": "a guess, made by putting other elements into a known structure and scaling its cell"}, "ground_state": {"method": "r²SCAN", "program": "our DFT code", "energy_above_hull_meV_per_atom": 133, "magnetic_order": "antiferromagnetic", "kind_of_order_is_decided_in_this_method": false}, "notes_on_the_results": {"notes": ["The remaining notes are on the crystal's structure and ground state.", "The magnetic order is undecided, since the lowest states are too close to rank with confidence.", "Against the structure on which the magnetic orders were first compared, the lowest one's relaxation strains the crystal by up to 1.0% and shifts atoms by up to 0.11 Å."]}, "run_times": {"this_property": ["Our DFT code, r²SCAN single point with Bader charges (20 atoms, 338 k-points, spin-polarised): 1.8 min on 16 vCPUs (AMD EPYC)."]}}